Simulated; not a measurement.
{"formula": "V4InAl", "space_group": "P4/mmm", "property": "magnetocrystalline anisotropy and orbital moments", "method": {"name": "r²SCAN with spin–orbit coupling, in the projected form, by second variation, summed by tetrahedra", "program": "dft", "known_error": "On 20 ferromagnetic metals in our tests, given their measured structures and orders, it had the measured easy direction for 16 and the anisotropy constant within a factor of two for 10, but another order can reverse its sign. r²SCAN has no unique form for spins that can tilt. On 60 random magnets with small cells, in the DFT code but with smearing, older PAW data and coarser k-meshes, the spin–orbit part in its multicollinear form, which we trust less, differed from the projected form's by a median of 21%, and had the other sign for 6. In the projected form, second variation came within 10% of self-consistent runs for 56 of the 58 of those that had both."}, "notes": ["In the calculated order, spins are opposed in all of the V1–V2 pairs at 2.55 Å and in all of the V1–V1 pairs at 3.06 Å. An element's sites are numbered as they come in the structure. The real crystal's pattern can be another.", "The anisotropy is for 0 K, and includes the dipolar energy. We haven't tested the orbital moments against measurements.", "The remaining notes are on the crystal's structure and ground state.", "r²SCAN can give a metal moments that are too large, or that the real one lacks, and can choose the wrong order."], "structure": {"cell": {"a": 3.183, "c": 9.036}, "sites": [["V", "2g", 0, 0, 0.3304], ["V", "2h", 0.5, 0.5, 0.1986], ["In", "1a", 0, 0, 0], ["Al", "1d", 0.5, 0.5, 0.5]], "relaxed_in": "r²SCAN", "starting_structure": "a calculated one from the Open Quantum Materials Database"}, "values": {"anisotropy_constant_MJ_per_m3": 0.077, "anisotropy_energy_meV_per_magnetic_atom": 0.011, "easy_axis": "c", "direction_is_clear_of_the_k_point_error": false, "orbital_moments_μB": {"spins along c": {"V1": -0.013, "V2": -0.03}, "spins along a": {"V1": -0.018, "V2": -0.026}}}, "ground_state": {"method": "r²SCAN", "program": "dft", "energy_above_hull_meV_per_atom": 86, "magnetic_order": "antiferromagnetic"}, "notes_on_the_results": {"notes": ["Spin–orbit coupling is added to the collinear state by second variation. In r²SCAN the spin moments within atomic spheres are V1 ±1.05, V2 ±1.29 μB.", "The easy axis comes out as c. Spins at right angles to it, along a, cost 0.0109 meV per magnetic atom more, so K = 0.077 MJ/m³, to within about 0.145 from the k-points and how they are summed. K is too near its error, so which direction is easier isn't settled.", "In meV per magnetic atom, the energy along a less that along c is made of +0.0316 from spin–orbit coupling in second variation with smearing, −0.0150 from removing the smearing and −0.0057 from the dipolar fields between the atoms (without a sample's shape). Half the change in each element's spin–orbit energy is V +0.0330, In −0.0022, Al +0.0008. That splits what two elements cause together equally between them, and would add up to the first part if second order were exact.", "Orbital moments are means over a site's atoms, projected on orthogonalised (Löwdin) atomic orbitals, in second variation, and positive where parallel to the atom's spin.", "The dipolar part is summed over the spin density of the run without spin–orbit coupling. It leaves out each atom's field on itself, taking an atom to be all the points that lie nearest to it. With touching spheres as the atoms, it would be −0.0049 meV per magnetic atom, in place of −0.0057.", "In its projected form, r²SCAN sees the spin density only along the direction that is being tested, so a tilt of the spins away from that direction has no exchange field.", "The finest k-mesh has 3,456 points. The directions' energies are summed on it by tetrahedra, which have no smearing but converge more slowly with the k-mesh. The density, the spin and orbital moments and the elements' shares have a Gaussian smearing of 0.1 eV. The PAW data and the cutoff, of 429 eV, are the defaults of the DFT code."]}, "run_times": {"this_property": ["r²SCAN single point (6 atoms, 432 k-points, spin-polarised): 30 s on 4 vCPUs (Intel Xeon).", "NumPy and SciPy, dipolar sum over the spin density: 4 s on 4 vCPUs (Intel Xeon).", "r²SCAN single point with force-theorem magnetic anisotropy, continued from the converged state (6 atoms, 432 k-points, 3,456-point k-mesh for the non-self-consistent bands, spin-polarised): 2.8 min on 4 vCPUs (Intel Xeon).", "Together these used 14 vCPU-minutes."]}}